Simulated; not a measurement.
{"formula": "Bi3SbS6", "space_group": "P2_1/m", "property": "vacancy", "of": {"defect": "S vacancy", "site": ["S", "2e", 0.2293, 0.25, 0.2636], "charge": 0}, "method": {"name": "r²SCAN+rVV10 supercell, relaxed in a fixed cell", "program": "dft", "known_error": "In 25 pure metals the vacancy's energy was 0.3 eV from the measured one on average and up to 1.1 eV off, and five vacancies other than O's in compounds with a gap were 0.2 to 1.1 eV too low; no alloy or metallic compound was checked, and of magnetic compounds only two oxides, whose O vacancies were 0.3 and 0.9 eV too high."}, "notes": ["It is in a supercell of 60 atoms that repeats every 11.7 Å.", "In the compound the chemical potential of S is at most its element's, and wherever it is lower, the vacancy costs less by as much.", "Only the neutral defect was calculated, though in a crystal with a gap a charged one may cost less.", "An element's sites are numbered in the order in which the structure lists them.", "The values leave out spin–orbit coupling.", "The remaining notes are on the crystal's structure and ground state.", "Without spin–orbit coupling, the gap in r²SCAN+rVV10 of a compound of Pb, Bi or Po can be far wider than the real one, as it is in PbTe and Bi₂Te₃.", "With spin–orbit coupling a gap in r²SCAN+rVV10 is usually too narrow, so it needn't be nearer the real one than the gap without."], "values": {"formation_energy_with_its_atom_put_in_its_element_eV": 1.59, "the_same_with_no_atom_moved_eV": 1.92, "element_as": "orthorhombic S₈ (space group Fddd)", "change_of_net_moment_muB": 0.0}, "structure": {"cell": {"a": 11.704, "b": 3.963, "c": 11.736, "beta": 107.53}, "sites": [["Bi", "2e", 0.0379, 0.25, 0.335], ["Bi", "2e", 0.4245, 0.25, 0.8485], ["Bi", "2e", 0.6555, 0.25, 0.571], ["Sb", "2e", 0.8138, 0.25, 0.0152], ["S", "2e", 0.0436, 0.25, 0.8898], ["S", "2e", 0.2293, 0.25, 0.2636], ["S", "2e", 0.3933, 0.25, 0.0678], ["S", "2e", 0.4298, 0.25, 0.6042], ["S", "2e", 0.7494, 0.25, 0.2005], ["S", "2e", 0.8746, 0.25, 0.5114]], "relaxed_in": "r²SCAN+rVV10", "starting_structure": "a calculated one from the Alexandria database"}, "ground_state": {"method": "r²SCAN+rVV10", "program": "dft", "energy_above_hull_meV_per_atom": 32, "magnetic_order": "none"}, "notes_on_the_results": {"notes": ["Of the sites that DFT relaxed, the cheapest is S2.", "Relaxing moves the nearest atoms: 3 Bi by 0.04 to 0.45 Å inwards. The distances that shorten by 0.4 Å or more, to under 3.6 Å, are 2 Bi–Bi from 3.95 to 3.55 Å.", "The crystal's gap in r²SCAN+rVV10 is 1.20 eV, and the vacancy leaves 2.0 electrons in it, about 0.4 eV above the valence band.", "A learned potential (PET-OMat) gave DFT its first guesses, and found no other low minimum by pushing the atoms around this vacancy. From the undistorted crystal, DFT reached the same energy. Also relaxed: S1, 0.06 eV higher (its largest move is Sb's 0.59 Å and its shortest new contact is S–Sb at 2.57 Å); S6, 0.06 eV higher (its largest move is S's 0.28 Å and its shortest new contact is Bi–Bi at 3.48 Å); S5, 0.17 eV higher (its largest move is Sb's 0.53 Å and its shortest new contact is Bi–Sb at 3.54 Å); S3 from a pushed guess, 0.24 eV higher; S3 from its first guess, 0.27 eV higher; S4, 0.31 eV higher."]}, "run_times": {"this_property": ["The learned potential PET-OMat, relaxations of a supercell with a vacancy (59 atoms, 6 defect positions): 47 s on 16 vCPUs (Intel Xeon).", "r²SCAN+rVV10 relaxation in a fixed cell, 9 runs (4 k-points): from 25 s (59 atoms, 6 steps) to 42 s (59 atoms, 8 steps) on 16 vCPUs (AMD EPYC), summing to 4.8 min.", "r²SCAN+rVV10 single point, 19 runs (59 atoms): from 20 s (4 k-points, spin-polarised) to 35 s (12 k-points) on 16 vCPUs (AMD EPYC), summing to 8.1 min.", "r²SCAN+rVV10 single point, 16 runs: from 5 s (20 atoms, 12 k-points) to 2.3 min (59 atoms, 4 k-points, spin-polarised) on 4 vCPUs, summing to 17 min.", "r²SCAN+rVV10 relaxation in a fixed cell, 2 runs (59 atoms, 4 k-points): 5 s (8 steps) and 5 s (9 steps) on one H100 GPU.", "r²SCAN+rVV10 relaxation in a fixed cell (59 atoms, 4 k-points, 10 steps): 77 s on 4 vCPUs (AMD EPYC 9R45).", "r²SCAN+rVV10 relaxation in a fixed cell (59 atoms, 4 k-points, 9 steps): 34 s on 16 vCPUs (AMD EPYC).", "Together these used 5.0 vCPU-hours and 10 s of an H100.", "Its runs, timed or not, include those on the perfect crystal, but not any shared ones behind its element's energy."]}}